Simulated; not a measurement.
{"formula": "NiPt2B", "space_group": "Pnma", "property": "electric field gradients and quadrupole couplings", "method": {"name": "r²SCAN", "program": "our DFT code", "known_error": "These runs use our DFT code's usual PAW data, as the ground state did."}, "notes": ["The gradients are for atoms at rest. Vzz is the tensor's principal value of largest size. A coupling is the size of eQVzz/h, for the isotope's tabulated quadrupole moment Q (Stone, IAEA, INDC(NDS)-0833, 2021).", "Spin–orbit coupling is left out, which can move the gradients at and beside Pt. In our tests it moved some heavy elements' by next to nothing, and Bi's in Bi₂Se₃ by over half.", "We haven't compared a gradient at Pt with measurement, so the known error doesn't cover it.", "The gradients are those of the magnetic state, whose order, uneven filling of the orbitals or slight distortion can give a site a gradient or an asymmetry that the structure's symmetry forbids. Where it makes a site's atoms differ, the largest is given. An NQR line leaves out the hyperfine field of that order, which would split it."], "caution": "Some of these results are doubtful; see the notes after them.", "structure": {"cell": {"a": 5.413, "b": 5.448, "c": 6.634}, "sites": [["Ni", "4c", 0.0034, 0.25, 0.0034], ["Pt", "8d", 0.1405, -0.0004, 0.3206], ["B", "4c", 0.1563, 0.25, 0.5966]], "relaxed_in": "r²SCAN", "starting_structure": "a calculated one from the Alexandria database"}, "values": {"sites": {"Ni": {"Vzz_1e21_V_per_m2": 1.52, "asymmetry": 0.18, "isotope": "61Ni", "quadrupole_coupling_size_MHz": 5.94, "highest_NQR_line_MHz": 2.98}, "Pt": {"Vzz_1e21_V_per_m2": -8.04, "asymmetry": 0.62, "Vzz_axis": "at 48° to its shortest bond (to B)"}, "B": {"Vzz_1e21_V_per_m2": -0.54, "asymmetry": 0.32, "isotope": "11B", "quadrupole_coupling_size_MHz": 0.529, "highest_NQR_line_MHz": 0.269}}}, "ground_state": {"method": "r²SCAN", "program": "our DFT code", "energy_above_hull_meV_per_atom": 41, "magnetic_order": "ferromagnetic", "kind_of_order_is_decided_in_this_method": false}, "notes_on_the_results": {"notes": ["By Löwdin's projections in our DFT code, Pt's d orbitals hold 8.89 electrons, and dxy + dx²−y² − (dxz + dyz)/2 − dz² is +0.15, with z along the axis of Vzz. These counts move charge from anions to cations, so they compare only between sites with like neighbours, and to about 0.03 electron. A positive imbalance makes Vzz more positive, but uneven p orbitals, which aren't counted, often outweigh it.", "The gradient at Pt is what is left of large parts that cancel.", "The gradient at Ni is less sure than the known error says. In our repeats of gradients over 0.3 × 10²¹ V/m² that passed our other checks, our DFT code's and VASP's sizes differed by over a quarter at 17 of 48 sites of Ni, against 4% of the sites of most other elements.", "At Ni and B, a coarser mesh of k-points may change the gradient by up to a quarter, or by 0.04 × 10²¹ V/m² where it is small.", "The remaining notes are on the crystal's structure and ground state.", "The magnetic order is undecided, since the lowest states are too close to rank with confidence. DFT often gives a metal weak moments that the real one lacks, so this one's may not be real."]}, "run_times": {"this_property": ["Our DFT code, r²SCAN single point with electric field gradients (16 atoms, 972 k-points, spin-polarised): 2.7 min on 16 vCPUs (Intel Xeon).", "Our DFT code, r²SCAN single point with electric field gradients on a coarser k-mesh as a check (16 atoms, 480 k-points, spin-polarised): 97 s on 16 vCPUs (Intel Xeon).", "Our DFT code, r²SCAN single point (16 atoms, 480 k-points, spin-polarised): 65 s on 16 vCPUs (AMD EPYC).", "Together these used 87 vCPU-minutes."]}}